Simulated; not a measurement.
{"formula": "Nb4N5", "space_group": "I4/m", "property": "surface energy and work function", "of": {"face": "(1 1 0)", "terminations": ["N, with Nb at 0.18 Å beneath it as cut", "NbN, with NbN at 1.02 Å beneath it as cut"]}, "method": {"name": "r²SCAN on a slab", "program": "dft", "known_error": "In our r²SCAN tests, work functions were 0.2 eV too low on average and up to 0.7 (37 faces of 16 crystals), and five elements' mean surface energies within 21% of measurement; compounds' are untested."}, "notes": ["The surface stress is rough: in our test on one face of a metal, it went from 0.8 to 1.9 N/m with the mesh and the thickness.", "The cut breaks 28.8 Nb–Nb (2.94 to 3.17 Å) and 24.0 Nb–N (2.08 to 2.21 Å) bonds per nm², for the two new faces together.", "The slab's two sides differ, so its energy and stress are their means, and any pair of numbers is in the order of the terminations.", "The slab is bare and stoichiometric. A learned potential (PET-OMat) chose its cut and starting positions, from which r²SCAN relaxed it, with its middle held. A reconstruction may have been missed, and no other thickness was tried."], "caution": "Some of these results are doubtful; see the notes after them.", "values": {"mean_surface_energy_J_per_m2": 2.11, "work_function_eV": [3.67, 2.98], "mean_tensile_surface_stress_averaged_over_directions_N_per_m": 2.2, "outer_atoms_move_out_from_slab_middle_A": [{"N": -0.03}, {"N": 0.05, "Nb": -0.29}]}, "structure": {"cell": {"a": 6.879, "c": 4.28}, "sites": [["Nb", "8h", 0.1051, 0.2837, 0], ["N", "2a", 0, 0, 0], ["N", "8h", 0.1921, 0.5927, 0]], "relaxed_in": "r²SCAN", "starting_structure": "a measured one from the Crystallography Open Database", "slab": {"atoms": 27, "thickness_A": 14.6, "surface_cell": {"a": 4.28, "b": 5.31, "gamma": 66.3}}}, "ground_state": {"method": "r²SCAN", "program": "dft", "energy_above_hull_meV_per_atom": 26, "magnetic_order": "none"}, "notes_on_the_results": {"notes": ["The final run, on a finer mesh than the relaxation's, leaves forces of up to 0.10 eV/Å, so the moves are rough."]}, "run_times": {"this_property": ["The learned potential PET-OMat, first guess at the structure, which DFT may not use (9 atoms): 7 s on 4 vCPUs (AMD EPYC).", "The learned potential PET-OMat, screening and relaxations of candidate slabs, 3 runs (at most 112 atoms): from 48 s (1 face) to 2.6 min (14 faces) on 16 vCPUs (AMD EPYC), summing to 4.2 min.", "r²SCAN relaxation in a fixed cell, 3 runs (cell with vacuum): from 22 s (45 atoms, 36 k-points, 6 steps) to 44 s (27 atoms, 81 k-points, 6 steps) on 16 vCPUs (AMD EPYC), summing to 94 s.", "r²SCAN single point, 6 runs: from 24 s (9 atoms, 2,178 k-points) to 44 s (27 atoms, 169 k-points, cell with vacuum) on 16 vCPUs (AMD EPYC), summing to 3.3 min.", "Together these used 2.4 vCPU-hours.", "These runs were for 3 cuts of its faces together."]}}